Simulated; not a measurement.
{"formula": "Rb2BaSnSe4", "space_group": "I-42m", "property": "band gap", "method": {"name": "HSE06, without phonons or spin–orbit coupling, but for the values that name the coupling", "program": "dft", "known_error": "In our tests on 150 semiconductors to which it gave 1 to 4 eV, HSE06 missed the measured gap by 0.3 eV on average, and was up to about 1 eV too narrow in ionic ones."}, "notes": ["The change that spin–orbit coupling makes to the gap is from HSE06 made self-consistent with it.", "In our tests on 16 gaps under 4 eV, HSE06 with the coupling was 0.2 eV narrower than measured on average, and it can be 1 eV narrower in an ionic crystal."], "values": {"band_gap_eV": 2.8, "gap_type": "direct", "valence_top_at": "Γ", "conduction_bottom_at": "Γ", "least_direct_gap_eV": 2.8, "band_gap_with_spin_orbit_eV": 2.67, "least_direct_gap_with_spin_orbit_eV": 2.67}, "structure": {"cell": {"a": 8.153, "c": 7.858}, "sites": [["Rb", "4c", 0, 0.5, 0], ["Ba", "2a", 0, 0, 0], ["Sn", "2b", 0, 0, 0.5], ["Se", "8i", 0.1805, 0.1805, 0.3091]], "relaxed_in": "r²SCAN+rVV10", "starting_structure": "a calculated one, made by putting other elements into a structure from the Materials Project or the Crystallography Open Database and relaxing it with the learned potential PET-OMat"}, "ground_state": {"method": "r²SCAN+rVV10", "program": "dft", "energy_above_hull_meV_per_atom": 10, "band_gap_eV": 2.27, "band_gap_with_spin_orbit_eV": 2.18, "magnetic_order": "none"}, "run_times": {"this_property": ["HSE06 single point, 2 runs (8 atoms): 8 s (3×3×3 k-mesh) and 15 s (32 k-points) on 16 vCPUs (AMD EPYC).", "HSE06+SOC single point (8 atoms, 3×3×3 k-mesh): 45 s on 16 vCPUs (AMD EPYC 9R45).", "Together these used 18 vCPU-minutes."]}}